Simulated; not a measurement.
{"formula": "TaMo4Si3", "space_group": "I4/mcm", "property": "plasma frequency and Fermi velocity", "method": {"name": "r²SCAN", "program": "The DFT code and BoltzTraP2 26.3.1", "known_error": "In our tests on 28 metals, its plasma frequencies missed the measured ones by 13% in the median and were mostly too high, most of all in the magnets Fe and FeSn, at 1.7 and 2.6 times the measured."}, "notes": ["BoltzTraP2 interpolated the bands from 1595 irreducible k-points. The sums over the Fermi surface are at 300 K, without spin–orbit coupling. The plasma frequency is Drude's, unscreened. All electrons are taken to have one mean free path λ, which isn't calculated. Correlations that make electrons heavier are left out."], "values": {"plasma_frequency_eV": 3.33, "rms_fermi_velocity_1e5_m_per_s": 3.21, "resistivity_times_mean_free_path_1e-16_ohm_m2": 15.4, "lowest_plasma_frequency_eV": 2.9, "highest_plasma_frequency_eV": 3.53, "resistivity_times_mean_free_path_along_best_axis_1e-16_ohm_m2": 13.5, "resistivity_times_mean_free_path_along_worst_axis_1e-16_ohm_m2": 21.8}, "structure": {"cell": {"a": 9.668, "c": 4.982}, "sites": [["Ta", "4b", 0, 0.5, 0.25], ["Mo", "16k", 0.072, 0.2235, 0], ["Si", "4a", 0, 0, 0.25], ["Si", "8h", 0.172, 0.672, 0]], "relaxed_in": "r²SCAN", "starting_structure": "a calculated one, made by putting other elements into a structure from the Materials Project or the Crystallography Open Database and relaxing it with the learned potential PET-OMat"}, "ground_state": {"method": "r²SCAN", "program": "dft", "energy_above_hull_meV_per_atom": 57, "magnetic_order": "none"}, "notes_on_the_results": {"notes": ["The plasma frequency is 3.53 eV in the ab plane and 2.90 along c, with a root mean square of 3.33. On their own k-mesh, these sums have 0.60 states per eV and atom at the Fermi level.", "The resistivity times λ is 13.5 × 10⁻¹⁶ Ω m² in the ab plane and 21.8 along c, with a harmonic mean of 15.4."]}, "run_times": {"this_property": ["r²SCAN single point with band energies, 10 runs (16 atoms, 180 k-points): from 8 s (bands at 42 k-points) to 32 s (bands at 320 k-points) on 16 vCPUs (AMD EPYC), summing to 3.9 min.", "BoltzTraP2, band interpolation and Boltzmann transport, 5 runs (16 atoms, 9 bands): from 3 s (240 irreducible k-points) to 15 s (1,595 irreducible k-points) on 4 vCPUs, summing to 31 s.", "Together these used 64 vCPU-minutes."]}}